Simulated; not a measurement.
{"formula": "Ag6In5Ga", "space_group": "Immm", "property": "Bader charges", "method": {"name": "r²SCAN, with Bader's analysis of the density", "program": "our DFT code", "known_error": "In our tests on over 100 crystals, our DFT code's and VASP's mean charges of an element differed by 0.01 e in the median, and by about 0.3 e at most, in perchlorates, where our DFT code's match a calculation with all the electrons."}, "notes": ["A Bader charge is not an oxidation state: in a salt it's usually smaller, and in an alloy it also counts how the atoms share the space.", "Our own script averages the atoms' charges, and gives any maximum of the density on a bond between two like atoms of a non-metal or metalloid to those atoms.", "Electrons between the atoms, as in an electride, count as an atom's unless the density has a maximum there."], "values": {"mean_charges_e": {"Ag": -0.19, "In": 0.22, "Ga": -0.01}, "mean_basin_volumes_Å3": {"Ag": 19.6, "In": 20.5, "Ga": 18.4}}, "structure": {"cell": {"a": 4.298, "b": 8.619, "c": 12.885}, "sites": [["Ag", "4g", 0, 0.2468, 0], ["Ag", "8l", 0, 0.25, 0.3353], ["In", "2b", 0, 0.5, 0.5], ["In", "4i", 0, 0, 0.1714], ["In", "4j", 0.5, 0, 0.3431], ["Ga", "2c", 0.5, 0.5, 0]], "relaxed_in": "r²SCAN", "starting_structure": "a calculated one from the Alexandria database"}, "ground_state": {"method": "r²SCAN", "program": "our DFT code", "energy_above_hull_meV_per_atom": 81, "magnetic_order": "none"}, "run_times": {"this_property": ["Our DFT code, r²SCAN single point with Bader charges (12 atoms, 400 k-points): 18 s on 16 vCPUs (Intel Xeon)."]}}